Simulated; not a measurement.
{"formula": "Ba6As2I3Cl", "space_group": "C2/m", "property": "electric field gradients and quadrupole couplings", "method": {"name": "r²SCAN+rVV10", "program": "dft", "known_error": "In our tests on 74 crystals, 83 quadrupole couplings of various elements lay typically 10% from the measured ones, and within 25% four times in five, though small ones can be far off."}, "notes": ["The gradients are for atoms at rest. Vzz is the tensor's principal value of largest size. A coupling is the size of eQVzz/h, for the isotope's tabulated quadrupole moment Q (Stone, IAEA, INDC(NDS)-0833, 2021). A site's number counts its element's sites in the structure's order.", "Spin–orbit coupling is left out, which can move the gradients at and beside I. In our tests it moved some heavy elements' by next to nothing, and Bi's in Bi₂Se₃ by over half.", "At Ba1, Ba2, As, I1 and I2, a coarser mesh of k-points may change the gradient by up to a quarter, or by 0.04 × 10²¹ V/m² where it is small."], "caution": "Some of these results are doubtful; see the notes after them.", "structure": {"cell": {"a": 8.175, "b": 14.168, "c": 8.542, "beta": 108.59}, "sites": [["Ba", "4i", 0.2305, 0, 0.2143], ["Ba", "8j", 0.2424, 0.3293, 0.2158], ["As", "4g", 0, 0.1669, 0], ["I", "2c", 0, 0, 0.5], ["I", "4h", 0, 0.3348, 0.5], ["Cl", "2b", 0, 0.5, 0]], "relaxed_in": "r²SCAN+rVV10", "starting_structure": "a calculated one from the Alexandria database"}, "values": {"sites": {"Ba1": {"Vzz_1e21_V_per_m2": 8.61, "asymmetry": 0.4, "isotope": "137Ba", "quadrupole_coupling_size_MHz": 49.1, "highest_NQR_line_MHz": 25.2}, "Ba2": {"Vzz_1e21_V_per_m2": 8.77, "asymmetry": 0.37, "isotope": "137Ba", "quadrupole_coupling_size_MHz": 50.1, "highest_NQR_line_MHz": 25.6}, "As": {"Vzz_1e21_V_per_m2": 1.58, "asymmetry": 0.0, "isotope": "75As", "quadrupole_coupling_size_MHz": 11.9, "highest_NQR_line_MHz": 5.94}, "I1": {"Vzz_1e21_V_per_m2": 2.41, "asymmetry": 0.47, "isotope": "127I", "quadrupole_coupling_size_MHz": 40.1, "highest_NQR_line_MHz": 11.6}, "I2": {"Vzz_1e21_V_per_m2": -1.4, "asymmetry": 0.94, "isotope": "127I", "quadrupole_coupling_size_MHz": 23.2, "highest_NQR_line_MHz": 6.21}, "Cl": {"Vzz_1e21_V_per_m2": 0.42, "asymmetry": 0.01, "Vzz_axis": "at 59° to its shortest bond (to Ba)", "isotope": "35Cl", "quadrupole_coupling_size_MHz": 0.835, "highest_NQR_line_MHz": 0.418}}}, "ground_state": {"method": "r²SCAN+rVV10", "program": "dft", "energy_above_hull_meV_per_atom": 6, "magnetic_order": "none"}, "notes_on_the_results": {"notes": ["By Löwdin's projections, Cl's p orbital along the axis of Vzz holds 1.82 electrons, and the two across it 1.81 each on average. These counts move charge from anions to cations, so they compare only between sites with like neighbours, and to about 0.03 electron. In our tests an imbalance of under 0.2 electron followed the gradient poorly.", "Where the asymmetry is near 1, Vzz's sign and axis say little."]}, "run_times": {"this_property": ["r²SCAN+rVV10 single point with electric field gradients, 2 runs (12 atoms): 12 s (192 k-points) and 19 s (448 k-points) on 16 vCPUs (AMD EPYC).", "r²SCAN+rVV10 single point (12 atoms, 192 k-points): 31 s on 16 vCPUs (Intel Xeon).", "Together these used 17 vCPU-minutes."]}}